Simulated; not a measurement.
{"formula": "V6AlSb", "space_group": "Amm2", "property": "magnetic ground state among collinear orders", "method": {"name": "r²SCAN", "program": "dft", "known_error": "On metals of V to Ni other than oxides and halides in our tests, it told rightly whether a magnet has a net moment or is an antiferromagnet in 82 of 96, made strong magnets' net moments 14% too large on average, and gave moments to 13 of 22 that have no magnetic order. Its competing phases and elements may have used any of our builds. Put on one zero, their energies agreed within 0.13 meV per atom in nine of ten, but about one magnetic run in fifty ended in another state."}, "notes": ["The moments are spins alone, and a site's is that within a sphere whose radius is about 0.4 of its atom's shortest bond.", "A label such as V1 counts that element's sites, in the structure's order.", "The values with spin–orbit coupling rest on a further run, with no atom moved and the spins started along c. All the others leave it out.", "The polarisation is averaged over about 0.1 eV.", "Moments that are too large can reverse the polarisation's sign, as they do in iron.", "In our tests r²SCAN made most magnetic metals' net moments too large, a few by over half. A weak moment can be several times too large, and even a large one may not be real."], "caution": "Some of these results are doubtful; see the notes after them.", "values": {"magnetic_order": "ferrimagnetic", "kind_of_order_is_decided_in_this_method": false, "net_moment_μB_per_formula_unit": 0.87, "magnetisation_T": 0.088, "site_moments_μB": {"V1": -0.41, "V2": -0.32, "V3": 0.16, "V4": 0.6}, "spin_polarisation_at_fermi_level_percent": 8, "with_spin_orbit": {"sizes_of_spin_moments_μB": {"V": {"from": 0.15, "to": 0.58}}, "net_spin_moment_μB_per_formula_unit": 0.83}, "without_it_on_the_same_k_points": {"sizes_of_spin_moments_μB": {"V": {"from": 0.15, "to": 0.59}}, "net_spin_moment_μB_per_formula_unit": 0.83}, "list_of_orders": [{"order": "the ground state's order (spins opposed in all of the V2–V4 pairs at 2.56 Å, all of the V1–V4 pairs at 2.64 Å and none of the V4–V4 pairs at 2.92 Å)", "energy_meV_per_magnetic_atom": 0}, {"order": "spins opposed in all of the V4–V4 pairs at 2.92 Å (0.5 μB on only half of the V)", "energy_meV_per_magnetic_atom": 3.8}, {"order": "spins opposed in all of the V1–V4 pairs at 2.64 Å and none of the V4–V4 pairs at 2.92 Å (0.2 μB on only half of the V)", "energy_meV_per_magnetic_atom": 3.9}]}, "structure": {"cell": {"a": 4.36, "b": 5.878, "c": 9.014}, "sites": [["V", "2a", 0, 0, 0], ["V", "2b", 0.5, 0, 0.2641], ["V", "4d", 0, 0.23, 0.2309], ["V", "4e", 0.5, 0.2486, 0.0308], ["Al", "2a", 0, 0, 0.4788], ["Sb", "2b", 0.5, 0, 0.7845]], "relaxed_in": "r²SCAN", "starting_structure": "a calculated one from the Alexandria database"}, "ground_state": {"method": "r²SCAN", "program": "dft", "energy_above_hull_meV_per_atom": 93}, "notes_on_the_results": {"notes": ["By their coarse meshes of k-points, the list's energies can be several meV off.", "Another structure of this formula, one from the Materials Project in space group Pm-3, lies 30 meV per atom below the crystal.", "The magnetic order is undecided, since the lowest states are too close to rank with confidence. One of them has opposed spins and no net moment, and the values are for another. Spins are opposed in all of the V2–V4 pairs at 2.56 Å and in all of the V1–V4 pairs at 2.64 Å. DFT often gives a metal weak moments that the real one lacks, so this one's may not be real.", "This is the lowest state found from 37 collinear starts. The list's distances and energies, per magnetic atom, are from rougher runs with fewer k-points, on the structure relaxed from parallel spins. Some spins of a parallel start turned over by themselves, so there is no relaxed parallel state to compare with. The list leaves out the state without moments, which lies at +4.4. The atoms that count as magnetic here are 2/3 of the V."]}}